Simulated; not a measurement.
{"material": "amorphous Hf₆₃Ta₃₇ oxide", "family": "amorphous high-κ oxides", "design": {"base": "Hf", "second": "Ta", "second_percent": 37, "third": null, "third_percent": 0, "fourth": null, "fourth_percent": 0, "nitrogen": 0}, "nominal_atomic_percent": {"Hf": 19.78, "O": 68.6, "Ta": 11.62}, "method": "One cell of this glass, which learned potentials quenched from the melt and DFT then relaxed. One cell's values scatter about the glass's. Springs kept the hot anions from pairing. So fast a quench leaves more disorder than a real glass has, and the composition may really crystallise or unmix. VASP then calculated the cells in r²SCAN+rVV10 at one k-point, without spin. A cell counts as relaxed if no force is over 0.15 eV/Å. A learned potential proposes how the ions follow a strain or a field, and directions in which it slides are pinned. That can leave one cell's modulus a fifth too high. The moduli are Voigt's averages, an upper bound. Neighbours are counted within 1.32 times the cation's usual distance to its three nearest anions, and their means are over the cations. The mean bond length averages each kind of bond's median. The formation energy is from the elements' crystals and molecules, whose runs had their own cutoff and k-meshes, with no correction. The electrons' responses are plain r²SCAN's. The spectrum is of independent electrons on a finer mesh, with the empty bands raised by HSE06's shift. Tauc's line is fitted where α is 30,000 to 200,000 per cm, and no gap is given where it ends well below the cells' lowest transitions. The index is at 633 nm, from ε∞ in a finite field, with that spectrum's dispersion.", "check_against_measurements": {"summary": "Against measurements on dense films and bulk glasses of oxides and oxynitrides, this method's mean error, and its root-mean-square error in a change, were: density 1% low and 5% (45 cases); Young's modulus 18% low and 21% (29 cases); index 1% high and 3% (34 cases); dielectric constant κ 3% low and 37% (76 cases); Tauc gap 13% low and 23% (31 cases, and 1 with no value). Over amorphous materials of all sorts, they were 1% high and 2% for 50 bond lengths, and 1% high and 13% for 53 coordination numbers. No formation energy or thermal conductivity was compared.", "properties": {"density": {"bar": "met", "least_change_taken_as_resolved": "12%"}, "Young's modulus": {"bar": "missed, with an error in a change of 21% (23% among films), against a bar of 11% and 64% for predicting no change", "least_change_taken_as_resolved": "26%"}, "refractive index": {"bar": "missed, with an error in a change of 4.1% among films, against a bar of 3.5% and 19% for predicting no change", "least_change_taken_as_resolved": "7%"}, "dielectric constant κ": {"bar": "missed, with an error in a change of 37% (45% among films), against a bar of 15% and 90% for predicting no change", "least_change_taken_as_resolved": "57%"}, "Tauc gap": {"bar": "missed, with an error in a change of 23%, against a bar of 9% and 39% for predicting no change", "least_change_taken_as_resolved": "26%"}, "mean bond length": {"bar": "missed, with an error in a change of 2.7% among films, against a bar of 2% and 22% for predicting no change", "least_change_taken_as_resolved": "4%"}, "mean coordination number": {"bar": "missed, with an error in a change of 13% (15% among films), against a bar of 10% and 69% for predicting no change", "least_change_taken_as_resolved": "17%"}}}, "atoms_in_the_cell": {"Hf": 20, "O": 70, "Ta": 12}, "density_g_per_cm3": 9.319, "youngs_modulus_gpa": 177.904, "mean_coordination": 6.5, "mean_bond_length_angstrom": 2.071, "formation_energy_ev_per_atom": -3.481, "static_dielectric_constant": 21.429, "refractive_index": 2.17, "tauc_gap_ev": 4.632, "bulk_modulus_gpa": 158.056, "shear_modulus_gpa": 67.778, "electronic_dielectric_constant": 4.543, "hse06_gap_between_levels_at_gamma_ev": 4.516, "failures": [], "structure_from_the_learned_potential": {"cubic_cell_side_angstrom": 10.741, "positions_angstrom": {"Hf": [[5.026, 9.379, 4.943], [7.578, 0.751, 6.949], [0.515, 6.191, 7.805], [5.871, 0.615, 9.934], [8.956, 2.307, 9.652], [2.876, 8.829, 9.394], [0.414, 3.876, 2.896], [9.937, 3.348, 6.582], [4.982, 2.134, 4.152], [7.79, 8.334, 6.589], [4.537, 9.724, 1.574], [5.28, 6.683, 7.596], [3.685, 4.08, 8.814], [1.318, 1.124, 8.984], [10.151, 9.01, 8.933], [7.586, 8.106, 1.073], [8.338, 5.959, 9.209], [7.399, 3.872, 1.407], [3.983, 1.353, 7.162], [7.269, 0.642, 2.25]], "O": [[3.228, 4.475, 0.181], [10.381, 5.983, 10.114], [8.064, 2.808, 7.535], [9.657, 4.907, 7.853], [8.956, 0.998, 3.203], [10.539, 2.266, 8.232], [7.748, 0.842, 9.115], [5.924, 7.76, 3.932], [5.44, 4.152, 1.004], [1.338, 0.225, 4.783], [5.716, 8.301, 6.476], [3.57, 6.39, 4.855], [10.661, 9.793, 2.112], [3.089, 9.121, 5.708], [7.062, 10.049, 5.594], [5.012, 1.077, 1.071], [5.651, 0.467, 7.881], [3.232, 7.134, 0.01], [1.08, 10.066, 10.152], [7.079, 6.17, 0.32], [1.451, 6.702, 1.755], [2.108, 4.827, 3.702], [3.604, 2.573, 2.698], [1.076, 7.779, 9.109], [8.898, 8.404, 10.392], [8.7, 7.382, 4.917], [6.933, 4.977, 8.035], [0.814, 4.187, 0.974], [8.108, 9.366, 2.699], [7.706, 1.938, 0.675], [8.667, 9.787, 7.631], [3.733, 5.203, 7.061], [9.946, 9.703, 4.929], [0.977, 8.111, 3.947], [6.763, 10.056, 0.682], [4.171, 5.995, 2.422], [2.946, 0.029, 8.3], [9.035, 7.068, 2.385], [5.544, 10.581, 3.206], [6.249, 5.866, 5.844], [10.542, 5.504, 4.067], [6.552, 2.463, 2.887], [4.458, 9.828, 10.253], [0.631, 10.106, 7.497], [5.082, 3.152, 7.435], [9.488, 7.381, 7.91], [1.099, 4.607, 6.429], [1.897, 5.189, 8.978], [9.4, 1.338, 5.983], [0.936, 7.495, 6.385], [8.374, 4.1, 10.305], [2.265, 1.782, 0.106], [0.63, 1.763, 2.538], [2.622, 10.41, 1.626], [9.124, 4.164, 2.537], [6.933, 5.335, 3.033], [4.424, 0.563, 5.368], [3.591, 8.537, 3.076], [4.723, 2.414, 9.778], [0.104, 2.882, 4.735], [5.492, 7.876, 1.114], [3.737, 7.814, 8.07], [5.072, 4.098, 4.754], [3.175, 2.698, 5.529], [4.928, 5.658, 9.398], [2.516, 2.544, 8.123], [10.46, 1.299, 10.592], [8.386, 4.361, 5.398], [7.047, 7.422, 8.361], [6.575, 2.106, 5.622]], "Ta": [[6.608, 3.899, 6.504], [2.767, 4.508, 5.514], [3.845, 2.662, 0.863], [2.465, 7.053, 3.295], [0.969, 0.383, 1.213], [5.403, 6.0, 4.008], [4.862, 6.093, 0.523], [10.396, 1.012, 4.385], [1.353, 5.713, 0.059], [8.748, 5.648, 3.974], [1.268, 9.277, 5.823], [9.752, 8.629, 3.361]]}}, "structure_relaxed_by_dft": {"cubic_cell_side_angstrom": 10.693, "positions_angstrom": {"Hf": [[5.003, 9.329, 4.904], [7.556, 0.733, 6.906], [0.504, 6.157, 7.762], [5.866, 0.6, 9.887], [8.906, 2.308, 9.592], [2.845, 8.808, 9.353], [0.437, 3.857, 2.877], [9.903, 3.341, 6.54], [4.962, 2.101, 4.139], [7.751, 8.277, 6.558], [4.517, 9.682, 1.57], [5.245, 6.663, 7.563], [3.667, 4.057, 8.778], [1.301, 1.128, 8.933], [10.085, 8.978, 8.895], [7.534, 8.057, 1.086], [8.303, 5.947, 9.182], [7.364, 3.859, 1.4], [3.976, 1.34, 7.14], [7.23, 0.645, 2.225]], "O": [[3.212, 4.467, 0.182], [10.326, 5.967, 10.056], [8.017, 2.792, 7.514], [9.598, 4.883, 7.815], [8.918, 1.033, 3.158], [10.486, 2.263, 8.189], [7.747, 0.801, 9.065], [5.947, 7.731, 3.887], [5.401, 4.113, 0.996], [1.354, 0.223, 4.737], [5.673, 8.271, 6.445], [3.567, 6.375, 4.857], [10.604, 9.767, 2.127], [3.073, 9.075, 5.697], [7.043, 9.988, 5.55], [5.003, 1.06, 1.073], [5.642, 0.453, 7.844], [3.188, 7.102, 0.009], [1.05, 10.016, 10.105], [7.026, 6.114, 0.341], [1.436, 6.703, 1.756], [2.122, 4.817, 3.682], [3.572, 2.546, 2.696], [1.057, 7.745, 9.061], [8.831, 8.321, 10.339], [8.68, 7.349, 4.885], [6.896, 4.965, 8.012], [0.825, 4.186, 0.966], [8.069, 9.338, 2.688], [7.625, 1.928, 0.63], [8.638, 9.734, 7.58], [3.729, 5.178, 7.025], [9.887, 9.679, 4.92], [0.972, 8.108, 3.93], [6.736, 9.997, 0.678], [4.144, 5.967, 2.42], [2.937, 0.025, 8.277], [8.969, 7.02, 2.372], [5.521, 10.557, 3.199], [6.254, 5.854, 5.814], [10.519, 5.496, 4.042], [6.525, 2.466, 2.871], [4.45, 9.771, 10.203], [0.625, 10.083, 7.475], [5.063, 3.141, 7.417], [9.426, 7.344, 7.865], [1.099, 4.575, 6.405], [1.895, 5.174, 8.928], [9.356, 1.35, 5.946], [0.909, 7.461, 6.343], [8.351, 4.094, 10.27], [2.253, 1.767, 0.111], [0.645, 1.763, 2.529], [2.607, 10.323, 1.584], [9.096, 4.136, 2.529], [6.897, 5.292, 3.015], [4.416, 0.538, 5.359], [3.601, 8.51, 3.098], [4.699, 2.383, 9.727], [0.127, 2.877, 4.71], [5.454, 7.837, 1.106], [3.692, 7.767, 8.04], [5.034, 4.085, 4.735], [3.169, 2.656, 5.507], [4.908, 5.635, 9.354], [2.5, 2.536, 8.085], [10.401, 1.298, 10.545], [8.349, 4.317, 5.368], [6.995, 7.411, 8.347], [6.542, 2.089, 5.596]], "Ta": [[6.588, 3.883, 6.482], [2.776, 4.475, 5.491], [3.835, 2.645, 0.863], [2.445, 7.029, 3.3], [0.954, 0.381, 1.197], [5.38, 5.979, 3.996], [4.834, 6.054, 0.525], [10.357, 1.009, 4.345], [1.358, 5.723, 0.047], [8.714, 5.599, 3.939], [1.255, 9.247, 5.8], [9.686, 8.577, 3.37]]}}, "run_times": ["melt and quench on the learned potential PET-MAD-S 1.6 (with VASP's single points, to correct its pressure), 3 runs (102 atoms): 7,140 to 12,522 s each on 4 vCPUs (AMD EPYC).", "r²SCAN+rVV10 relaxation in VASP, 6 runs (102 atoms): 361 to 688 s each on 16 vCPUs (AMD EPYC, Intel Xeon).", "r²SCAN response to a field in VASP, 4 runs (102 atoms): 1,152 to 4,706 s each on 16 vCPUs (AMD EPYC, Intel Xeon).", "r²SCAN+rVV10 force constants in VASP, 4 runs (102 atoms): 491 to 785 s each on 16 vCPUs (AMD EPYC, Intel Xeon).", "r²SCAN+rVV10 elastic constants in VASP, 6 runs (102 atoms): 1,075 to 1,514 s each on 16 vCPUs (AMD EPYC, Intel Xeon).", "HSE06 levels in VASP, 4 runs (102 atoms): 180 to 518 s each on 16 vCPUs (AMD EPYC, Intel Xeon).", "r²SCAN optical spectrum in VASP, 4 runs (102 atoms): 458 to 1,130 s each on 16 vCPUs (AMD EPYC, Intel Xeon).", "melt and quench on the learned potential PET-MAD-S 1.6, 3 runs (102 atoms): 5,418 to 5,987 s each on 4 vCPUs (Intel Xeon)."]}